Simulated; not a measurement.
{"formula": "Sr2MgP2", "space_group": "Ibam", "property": "electronic permittivity and Born charges", "method": {"name": "HSE06 perturbation theory, with the ions held, on the structure from r²SCAN+rVV10", "program": "dft", "known_error": "In our tests of HSE06 on 19 crystals without moments, the electronic permittivity was typically 2% from the measured one, and at worst 35% too low."}, "notes": ["The indices and the reflectance, at normal incidence, hold well below the gap and above the vibrations, and the polarisability is by Clausius and Mossotti's relation. A single permittivity is a mean over directions, and the single index and the reflectance follow from the mean electronic permittivity. The principal indices are listed lowest first, and the birefringence is their spread.", "Tensors have x along a and y in the plane of a and b, and a Born tensor is that of the atom at its site's listed position, with a row for each direction of the field.", "The structure's stability wasn't tested in HSE06.", "The remaining notes are on the crystal's structure and ground state.", "The gap in r²SCAN+rVV10 is typically 20 to 30% too narrow, by our tests."], "caution": "Some of these results are doubtful; see the notes after them.", "values": {"electronic_permittivity": 6.76, "refractive_index": 2.6, "principal_refractive_indices": [2.552, 2.59, 2.655], "birefringence": 0.103, "reflectance_below_the_gap": 0.197, "electronic_polarisability_Å3_per_formula_unit": 20.7, "electronic_permittivity_tensor": [[6.71, 0, 0], [0, 6.51, 0], [0, 0, 7.05]], "born_charges_e": [{"site": "Sr", "mean": 2.35, "tensor": [[2.32, 0.29, 0], [-0.01, 2.38, 0], [0, 0, 2.36]]}, {"site": "Mg", "mean": 1.59, "tensor": [[1.61, 0, 0], [0, 1.19, 0], [0, 0, 1.96]]}, {"site": "P", "mean": -3.14, "tensor": [[-3.12, -0.45, 0], [-0.45, -2.98, 0], [0, 0, -3.34]]}]}, "structure": {"cell": {"a": 6.847, "b": 12.325, "c": 6.242}, "sites": [["Sr", "8j", 0.1688, 0.3562, 0], ["Mg", "4a", 0, 0, 0.25], ["P", "8j", 0.2223, 0.1111, 0]], "relaxed_in": "r²SCAN+rVV10", "starting_structure": "a calculated one from the Alexandria database"}, "ground_state": {"method": "r²SCAN+rVV10", "program": "dft", "energy_above_hull_meV_per_atom": 25, "magnetic_order": "none"}, "notes_on_the_results": {"notes": ["Those differ slightly, which adds to the error of any difference between the runs, and can by itself fail a check.", "The field's first k-mesh was too coarse, so HSE06's response is from a finer one.", "The remaining notes are on the crystal's structure and ground state.", "The crystal lies 25 meV per atom above another structure of this formula, one from OQMD in space group Cmc2_1."]}, "run_times": {"this_property": ["HSE06 single point (10 atoms, 16 k-points): 9 s on 16 vCPUs (Intel Xeon).", "HSE06 DFPT permittivity and Born charges with their ground state (10 atoms, 16 k-points): 5.8 min on 16 vCPUs (Intel Xeon).", "r²SCAN DFPT permittivity and Born charges with their ground state (10 atoms, 16 k-points): 2.0 min on 4 vCPUs (Intel Xeon).", "r²SCAN DFPT permittivity and Born charges with their ground state (10 atoms, 72 k-points, further k-points of its own for the field's response): 37 s on 16 vCPUs (Intel Xeon).", "HSE06 DFPT permittivity and Born charges with their ground state (10 atoms, 75 k-points, further k-points of its own for the field's response): 1.8 min on 32 vCPUs (Intel Xeon).", "Together these used 2.9 vCPU-hours."]}}